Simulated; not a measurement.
{"material": "amorphous Ta₅₈Ge₃₀Zr₁₂ oxide", "family": "optical oxide films and glasses", "design": {"base": "Ta", "second": "Ge", "second_percent": 30, "third": "Zr", "third_percent": 12, "fourth": null, "fourth_percent": 0}, "nominal_atomic_percent": {"Ge": 9.12, "O": 69.6, "Ta": 17.63, "Zr": 3.65}, "method": "One cell of this glass, which learned potentials quenched from the melt and DFT then relaxed. One cell's values scatter about the glass's. Springs kept the hot anions from pairing. So fast a quench leaves more disorder than a real glass has, and the composition may really crystallise or unmix. VASP then calculated the cells in r²SCAN+rVV10 at one k-point, without spin. A cell counts as relaxed if no force is over 0.15 eV/Å. A learned potential proposes how the ions follow a strain or a field, and directions in which it slides are pinned. That can leave one cell's modulus a fifth too high. The moduli are Voigt's averages, an upper bound. Neighbours are counted within 1.32 times the cation's usual distance to its three nearest anions, and their means are over the cations. The mean bond length averages each kind of bond's median. The formation energy is from the elements' crystals and molecules, whose runs had their own cutoff and k-meshes, with no correction. The electrons' responses are plain r²SCAN's. The spectrum is of independent electrons on a finer mesh, with the empty bands raised by HSE06's shift. Tauc's line is fitted where α is 30,000 to 200,000 per cm, and no gap is given where it ends well below the cells' lowest transitions. The index is at 633 nm, from ε∞ in a finite field, with that spectrum's dispersion.", "check_against_measurements": {"summary": "Against measurements on dense films and bulk glasses of oxides and oxynitrides, this method's mean error, and its root-mean-square error in a change, were: density 1% low and 5% (45 cases); Young's modulus 18% low and 21% (29 cases); index 1% high and 3% (34 cases); dielectric constant κ 3% low and 37% (76 cases); Tauc gap 13% low and 23% (31 cases, and 1 with no value). Over amorphous materials of all sorts, they were 1% high and 2% for 50 bond lengths, and 1% high and 13% for 53 coordination numbers. No formation energy or thermal conductivity was compared.", "properties": {"density": {"bar": "met", "least_change_taken_as_resolved": "12%"}, "Young's modulus": {"bar": "missed, with an error in a change of 21% (23% among films), against a bar of 11% and 64% for predicting no change", "least_change_taken_as_resolved": "26%"}, "refractive index": {"bar": "missed, with an error in a change of 4.1% among films, against a bar of 3.5% and 19% for predicting no change", "least_change_taken_as_resolved": "7%"}, "dielectric constant κ": {"bar": "missed, with an error in a change of 37% (45% among films), against a bar of 15% and 90% for predicting no change", "least_change_taken_as_resolved": "57%"}, "Tauc gap": {"bar": "missed, with an error in a change of 23%, against a bar of 9% and 39% for predicting no change", "least_change_taken_as_resolved": "26%"}, "mean bond length": {"bar": "missed, with an error in a change of 2.7% among films, against a bar of 2% and 22% for predicting no change", "least_change_taken_as_resolved": "4%"}, "mean coordination number": {"bar": "missed, with an error in a change of 13% (15% among films), against a bar of 10% and 69% for predicting no change", "least_change_taken_as_resolved": "17%"}}}, "atoms_in_the_cell": {"Ge": 9, "O": 69, "Ta": 18, "Zr": 3}, "density_g_per_cm3": 5.833, "youngs_modulus_gpa": 59.118, "mean_coordination": 5.0, "mean_bond_length_angstrom": 1.904, "formation_energy_ev_per_atom": -2.697, "static_dielectric_constant": 11.987, "refractive_index": 1.898, "tauc_gap_ev": 5.048, "bulk_modulus_gpa": 31.066, "shear_modulus_gpa": 24.99, "electronic_dielectric_constant": 3.482, "hse06_gap_between_levels_at_gamma_ev": 4.975, "failures": [], "structure_from_the_learned_potential": {"cubic_cell_side_angstrom": 11.562, "positions_angstrom": {"Ge": [[3.513, 11.014, 5.494], [3.349, 2.448, 2.549], [4.637, 4.902, 1.108], [7.503, 1.069, 1.005], [2.714, 8.092, 5.406], [1.952, 9.169, 10.89], [7.924, 2.132, 3.813], [3.707, 5.301, 9.936], [0.462, 5.516, 10.722]], "O": [[2.137, 0.405, 6.015], [6.45, 4.921, 0.779], [7.179, 10.176, 7.397], [8.879, 8.496, 8.653], [11.183, 7.891, 7.414], [4.1, 4.997, 8.262], [3.255, 9.183, 9.764], [8.7, 8.611, 5.852], [6.261, 8.412, 3.124], [4.746, 6.397, 2.186], [10.778, 10.167, 4.886], [6.235, 1.406, 8.088], [2.83, 5.368, 1.094], [1.096, 8.495, 4.896], [9.158, 6.283, 1.982], [4.645, 3.549, 2.24], [2.422, 7.853, 0.435], [6.797, 11.198, 1.604], [6.602, 1.604, 4.778], [6.689, 1.812, 11.144], [4.506, 4.043, 10.976], [9.722, 7.864, 11.036], [0.425, 4.021, 0.077], [1.769, 3.171, 2.325], [7.388, 2.353, 2.174], [9.204, 0.89, 3.782], [3.962, 2.902, 6.575], [3.303, 2.06, 4.234], [6.2, 7.67, 5.75], [8.828, 2.529, 8.58], [2.058, 4.27, 5.592], [0.454, 8.888, 10.001], [4.53, 6.632, 10.648], [1.49, 6.279, 2.953], [3.583, 1.01, 1.594], [5.96, 7.982, 8.421], [10.839, 4.477, 2.818], [6.918, 4.502, 9.299], [0.099, 6.404, 0.694], [9.961, 6.137, 5.009], [10.353, 0.942, 6.458], [2.767, 6.757, 6.518], [11.407, 9.241, 1.366], [8.742, 3.474, 11.067], [0.446, 11.401, 3.142], [3.722, 7.599, 4.019], [7.294, 5.837, 3.835], [4.799, 5.362, 5.139], [3.616, 10.883, 3.76], [5.87, 10.514, 9.936], [6.728, 3.583, 6.523], [9.172, 0.943, 0.487], [2.073, 10.593, 0.358], [10.621, 8.075, 3.357], [8.623, 0.124, 9.579], [4.871, 0.255, 6.174], [4.644, 9.709, 1.279], [11.056, 1.828, 9.577], [8.599, 9.03, 1.68], [2.184, 9.09, 2.612], [3.451, 9.431, 6.218], [0.393, 2.054, 4.662], [8.091, 6.298, 7.349], [1.014, 2.517, 7.355], [8.712, 3.576, 4.314], [10.094, 3.935, 6.99], [6.518, 8.338, 0.014], [1.97, 5.555, 9.836], [10.882, 6.016, 9.495]], "Ta": [[3.548, 5.036, 6.443], [5.777, 6.858, 4.181], [10.577, 7.903, 9.211], [1.977, 2.314, 5.634], [9.187, 5.296, 3.609], [9.36, 1.759, 10.304], [6.876, 3.758, 10.962], [2.907, 7.159, 2.121], [6.958, 11.339, 8.756], [10.736, 2.347, 7.646], [5.62, 2.006, 6.393], [3.265, 10.718, 1.87], [10.05, 7.834, 1.27], [0.834, 4.72, 1.856], [0.376, 9.473, 3.174], [10.82, 0.473, 4.589], [6.745, 9.28, 1.552], [7.498, 8.113, 7.28]], "Zr": [[5.105, 8.499, 10.076], [8.118, 4.362, 7.617], [10.504, 8.058, 5.533]]}}, "structure_relaxed_by_dft": {"cubic_cell_side_angstrom": 11.461, "positions_angstrom": {"Ge": [[3.198, 10.986, 5.363], [3.435, 2.465, 2.524], [4.666, 4.953, 1.026], [7.505, 1.096, 1.069], [2.618, 8.002, 5.384], [1.878, 9.07, 10.782], [7.936, 1.994, 3.968], [3.715, 5.2, 9.853], [0.452, 5.381, 10.576]], "O": [[1.663, 0.404, 5.569], [6.488, 4.95, 0.744], [7.012, 10.123, 7.39], [8.798, 8.498, 8.536], [11.079, 7.777, 7.294], [4.213, 5.076, 8.195], [3.21, 9.013, 9.68], [8.564, 8.59, 5.76], [6.246, 8.412, 3.147], [4.724, 6.395, 2.179], [10.771, 10.062, 4.81], [6.072, 1.386, 8.089], [2.817, 5.291, 1.096], [1.023, 8.275, 4.743], [9.036, 6.183, 1.955], [4.703, 3.586, 2.189], [2.321, 7.738, 0.41], [6.722, 11.132, 1.587], [6.63, 1.392, 4.945], [6.719, 1.807, 11.074], [4.544, 3.931, 10.85], [9.556, 7.645, 10.873], [0.458, 3.883, 0.041], [1.808, 3.105, 2.349], [7.396, 2.299, 2.327], [9.304, 0.879, 3.894], [3.815, 2.978, 6.578], [3.403, 2.1, 4.238], [6.045, 7.647, 5.744], [8.805, 2.507, 8.513], [2.026, 4.395, 5.421], [0.389, 8.808, 9.878], [4.505, 6.466, 10.758], [1.41, 6.205, 2.898], [3.619, 1.032, 1.541], [5.922, 7.856, 8.445], [10.695, 4.329, 2.745], [6.958, 4.502, 9.179], [0.053, 6.255, 0.646], [9.902, 6.043, 4.927], [10.406, 0.916, 6.474], [2.745, 6.735, 6.554], [11.341, 9.075, 1.252], [8.747, 3.468, 10.999], [0.53, 11.302, 3.02], [3.657, 7.539, 4.007], [7.227, 5.803, 3.835], [4.764, 5.313, 5.06], [3.593, 10.82, 3.68], [5.839, 10.374, 9.994], [6.539, 3.566, 6.495], [9.178, 0.955, 0.553], [2.035, 10.532, 0.299], [10.435, 8.03, 3.27], [8.57, 0.126, 9.546], [4.421, 0.379, 6.222], [4.597, 9.586, 1.184], [11.06, 1.817, 9.514], [8.561, 9.017, 1.58], [2.185, 9.018, 2.56], [3.161, 9.444, 6.172], [0.319, 2.31, 4.549], [8.028, 6.263, 7.242], [1.136, 2.542, 7.27], [8.579, 3.523, 4.48], [10.07, 3.927, 6.919], [6.491, 8.128, 0.08], [1.977, 5.408, 9.691], [10.791, 5.878, 9.328]], "Ta": [[3.565, 5.021, 6.4], [5.711, 6.833, 4.132], [10.449, 7.787, 9.085], [1.924, 2.497, 5.489], [9.091, 5.161, 3.58], [9.358, 1.754, 10.258], [6.871, 3.762, 10.842], [2.852, 7.088, 2.108], [6.87, 11.256, 8.789], [10.741, 2.354, 7.612], [5.475, 1.971, 6.392], [3.239, 10.647, 1.792], [9.924, 7.704, 1.21], [0.823, 4.615, 1.823], [0.354, 9.375, 3.072], [11.003, 0.49, 4.617], [6.698, 9.211, 1.535], [7.384, 8.075, 7.197]], "Zr": [[5.066, 8.379, 10.09], [8.078, 4.318, 7.456], [10.366, 7.984, 5.435]]}}, "run_times": ["melt and quench on the learned potential PET-MAD-S 1.6 (with VASP's single points, to correct its pressure), 6 runs (99 to 102 atoms): 4,081 to 6,289 s each on 4 vCPUs (AMD EPYC, Intel Xeon).", "r²SCAN+rVV10 relaxation in VASP, 6 runs (99 to 102 atoms): 993 to 4,193 s each on 16 vCPUs (AMD EPYC, Intel Xeon).", "r²SCAN response to a field in VASP, 4 runs (99 to 102 atoms): 1,382 to 4,210 s each on 16 vCPUs (AMD EPYC, Intel Xeon).", "r²SCAN+rVV10 force constants in VASP, 4 runs (99 to 102 atoms): 1,152 to 1,850 s each on 16 vCPUs (AMD EPYC, Intel Xeon).", "r²SCAN+rVV10 elastic constants in VASP, 6 runs (99 to 102 atoms): 1,575 to 2,737 s each on 16 vCPUs (AMD EPYC, Intel Xeon).", "HSE06 levels in VASP, 4 runs (99 to 102 atoms): 252 to 386 s each on 16 vCPUs (AMD EPYC).", "r²SCAN optical spectrum in VASP, 4 runs (99 to 102 atoms): 554 to 707 s each on 16 vCPUs (AMD EPYC, Intel Xeon)."]}